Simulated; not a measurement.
{"formula": "Ra2NiF6", "space_group": "I4/mmm", "property": "band gap", "method": {"name": "HSE06, without phonons or spin–orbit coupling, but for the values that name the coupling", "program": "dft", "known_error": "In our tests on 44 magnetic insulators of 3d metals, HSE06 missed the measured gap, mostly an edge of absorption, by 0.7 eV on average, and was usually too wide."}, "notes": ["Whether the gap is direct is judged in the zone of the magnetic cell, which is twice as large as the crystal's primitive cell and folds its bands.", "Excitations within a partly filled d shell can absorb light far below this gap.", "That is with the moments along c, and is only an estimate, since a magnet's band edges may be other states in the two methods.", "The remaining notes are on the crystal's structure and ground state.", "Rough estimates, from structures that learned potentials relaxed, put some other structures of this formula higher, and DFT didn't calculate them.", "Nearly all the compounds of Ra from which the hull is built are copies of like elements' compounds, so a missing competing phase is likelier than usual.", "r²SCAN+U can choose the wrong magnetic order, or give one to a crystal that really has none."], "values": {"band_gap_eV": 6.12, "gap_type": "indirect", "least_direct_gap_eV": 6.19, "band_gap_with_spin_orbit_eV": 6.09, "sizes_of_the_largest_moments_within_atomic_spheres_μB": {"Ni": 1.73}}, "structure": {"cell": {"a": 4.145, "c": 16.558}, "sites": [["Ra", "4e", 0, 0, 0.3523], ["Ni", "2a", 0, 0, 0], ["F", "4c", 0, 0.5, 0], ["F", "4d", 0, 0.5, 0.25], ["F", "4e", 0, 0, 0.117]], "relaxed_in": "r²SCAN+U (U = 2.4 eV on Ni)", "starting_structure": "a guess, made by putting other elements into another crystal's structure, with its cell estimated from like compounds, by learned potentials and a fit to DFT's volumes"}, "ground_state": {"method": "r²SCAN+U", "program": "dft", "energy_above_hull_meV_per_atom": 0, "band_gap_eV": 4.95, "band_gap_with_spin_orbit_eV": 4.93, "magnetic_order": "antiferromagnetic"}, "notes_on_the_results": {"notes": ["The gap with spin–orbit coupling is HSE06's, less the 0.03 eV that the coupling takes from the gap in r²SCAN+U on this structure."]}, "run_times": {"this_property": ["HSE06 single point with band energies (18 atoms, 24 k-points, bands at 3 k-points, spin-polarised): 32 s on 32 vCPUs (Intel Xeon)."]}}